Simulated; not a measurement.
{"formula": "YCuSnSe3", "space_group": "Cmcm", "property": "band gap under pressure", "method": {"name": "r²SCAN, from cells of slightly less and more volume with the shape and atoms relaxed, at 0 K", "program": "dft", "known_error": "In our tests of r²SCAN on nine mostly stiff crystals without moments, the gap's dE/d ln V was on average 1.0 eV from the measured one and its dE/dP 7 meV per GPa, though a soft crystal's error per GPa can be many times that."}, "notes": ["The slopes leave out spin–orbit coupling, which can change them.", "The remaining notes are on the crystal's structure and ground state.", "r²SCAN puts Cu's and Ag's filled d levels too high, so such a compound's gap is typically 0.6 to 1.1 eV too narrow, and can close."], "caution": "Some of these results are doubtful; see the notes after them.", "structure": {"cell": {"a": 4.017, "b": 13.418, "c": 10.585}, "sites": [["Y", "4a", 0, 0, 0], ["Cu", "4c", 0, 0.4715, 0.25], ["Sn", "4c", 0, 0.7622, 0.25], ["Se", "4c", 0, 0.0823, 0.25], ["Se", "8f", 0, 0.3582, 0.0697]], "relaxed_in": "r²SCAN", "starting_structure": "a calculated one from the Open Quantum Materials Database"}, "values": {"gap_slope_with_pressure_meV_per_GPa": -23.7, "gap_slope_with_log_volume_eV": 1.24, "least_direct_gap_slope_with_log_volume_eV": null, "hydrostatic_bulk_modulus_GPa": 52.1}, "ground_state": {"method": "r²SCAN", "program": "dft", "energy_above_hull_meV_per_atom": 47, "band_gap_eV": 1.22, "band_gap_with_spin_orbit_eV": 1.17, "magnetic_order": "none"}, "notes_on_the_results": {"notes": ["With 2% less and more volume (steps of 0.02 in ln V), and the shape and atoms relaxed, the pressure changes by +1.10 and −0.98 GPa, which is a bulk modulus of 52.1 GPa. Each 1% of volume changes a by 0.23%, b by 0.42% and c by 0.35%.", "The r²SCAN gap changes by −27 meV when squeezed and by +23 meV when stretched, so dE/d ln V is 1.24 eV and dE/dP is −23.7 meV per GPa.", "The least direct gap changes by +35 meV when squeezed and by −45 meV when stretched. Those make no single slope. The squeezed side alone gives a dE/d ln V of −1.74 eV and the stretched side −2.25, and neither counts as a result.", "A small strain leads to a lower energy, so the structure may be unstable, and these results are for it with its symmetry kept."]}, "run_times": {"this_property": ["r²SCAN relaxation in a fixed cell, 6 runs (12 atoms, 144 k-points): from 10 s (1 step) to 18 s (4 steps) on 16 vCPUs, summing to 89 s.", "r²SCAN single point with band energies, 3 runs (12 atoms, 48 k-points): from 18 s to 19 s (both of those: bands at 32 k-points) on 4 vCPUs (AMD EPYC), summing to 55 s.", "Together these used 27 vCPU-minutes."]}}